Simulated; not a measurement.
{"formula": "Ba2Ge", "space_group": "Pnma", "property": "point defect", "of": {"defect": "B on Ge's site"}, "method": {"name": "HSE06 supercell at one k-point, with the atoms held where r²SCAN left them after a search in PBEsol, and corrected for its size", "program": "VASP 6.6.1, with our DFT code for the band gap and the permittivities, and pydefect 0.10.1 for the correction", "known_error": "Only two deep acceptors' levels were checked, which were 0.06 and 0.13 eV deeper than measured."}, "notes": ["Charges from +3 to −1 were calculated, in a supercell of 48 atoms whose images lie 13.2 Å apart. There, at one mean-value k-point, away from Γ, VASP relaxed 18 defect structures with PBEsol, and then, with r²SCAN, the best at each charge that the defect held. A relaxation stops, often at its first step in the second functional, once it is predicted to gain under 4 meV more in the first or 8 meV in the second, and that gain is counted. One that runs out of steps may have up to 50 meV left. The size correction (after Kumagai and Oba) uses a static permittivity of 25 to 38 by axis, from our DFT code's perturbation theory with r²SCAN. That functional gives this crystal a direct gap of only 0.19 eV, so the permittivity is a rough one, from a coarse k-mesh that avoids the points of high symmetry."], "caution": "Some of these results are doubtful; see the notes after them.", "structure": {"cell": {"a": 8.485, "b": 5.443, "c": 10.143}, "sites": [["Ba", "4c", 0.0173, 0.25, 0.1716], ["Ba", "4c", 0.1466, 0.25, 0.5846], ["Ge", "4c", 0.2491, 0.25, 0.9017]], "relaxed_in": "r²SCAN", "starting_structure": "a measured one from the Crystallography Open Database"}, "values": {"host_band_gap_eV": 0.31, "stable_charges": null, "transition_levels": [{"charges": "+2/+1", "above_valence_band_eV": null, "below_conduction_band_eV": null}, {"charges": "+1/0", "above_valence_band_eV": null, "below_conduction_band_eV": null}]}, "ground_state": {"method": "r²SCAN", "program": "our DFT code", "energy_above_hull_meV_per_atom": 0, "magnetic_order": "none"}, "notes_on_the_results": {"notes": ["VASP then ran HSE06 on five of the defect's structures and on the perfect cell, with the atoms held. Those are the states that were stable in r²SCAN or might become so, and the hybrid hasn't tested any other charge. The valence-band top is the perfect cell's highest level, moved by r²SCAN's step from its k-point to the true top, and the gap of 0.3 eV is HSE06's by our DFT code.", "As the Fermi level rises through the gap, the defect's charge seems to go from +2 to +1, then 0. (+2/+1) isn't settled: at a charge of +1, a further electron may well be held like the one before it, but this method can't show by how much. (+1/0) isn't settled: at a charge of +1, a further electron may well be held like the one before it, but this method can't show by how much. It isn't known whether the defect can turn negative.", "Counting from the valence-band top, the study from r²SCAN's energies, in the same gap, has (+2/+1) not settled; (+1/0) not settled. Not all of that study's levels are settled.", "At a charge of +2, with one unpaired electron and 32% of the atoms' spin on one B, it has 1 Ge at 1.99 Å and 2 Ba at 3.17 Å, where Ge had 7 Ba at 3.33 to 3.61 Å (of which 5 Ba are now 5.69 to 6.09 Å away), and lies 3.8 Å off the site.", "Not every starting structure settled in the search for a distortion that traps an electron at a charge of +3, so a lower state at a charge of +2 may have been missed.", "These further numbers aren't settled. By HSE06's own states, at +3, +2, +1 and 0, (+2/+1) lies 0.04 eV inside the conduction band, and (+1/0) lies 0.17 eV inside the conduction band. The energy of so spread an electron depends on the cell. At its one k-point, the perfect crystal's lowest empty level lies 0.45 eV above the conduction-band bottom, and the electron gains up to 0.07 eV by exchange with itself.", "At a charge of +2 it has moved so far that it is really an interstitial beside a vacancy. Only the nearest neighbours are listed, so longer bonds may be left out.", "The remaining notes are on the crystal's structure and ground state.", "In r²SCAN, a gap as narrow as this crystal's is often half the real one, or less."]}, "run_times": {"this_property": ["Our DFT code, r²SCAN single point, 2 runs (12 atoms): 12 s (24 k-points) and 19 s (90 k-points) on 4 vCPUs (AMD EPYC).", "Our DFT code, HSE06 single point with band energies, 2 runs (12 atoms, 32 k-points): 1.9 min (bands at 2 k-points) and 2.0 min (bands at 4 k-points) on 32 vCPUs (AMD EPYC).", "Our DFT code, r²SCAN single point with band energies (12 atoms, 54 k-points, bands at 4 k-points): 17 s on 4 vCPUs (AMD EPYC).", "Our DFT code, r²SCAN DFPT permittivity and Born charges with their ground state (12 atoms, 24 k-points): 3.1 min on 16 vCPUs (AMD EPYC).", "Our DFT code, r²SCAN DFPT Γ-point phonons with their ground state (12 atoms, 24 k-points): 9.8 min on 16 vCPUs (AMD EPYC).", "pydefect, finite-size charge corrections, 26 runs: 1 to 3 s each on 4 vCPUs (AMD EPYC), summing to 54 s.", "Its runs, timed or not, include those on the perfect crystal, and the semilocal search for the defect's structures."]}}